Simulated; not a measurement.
{"formula": "TeO2", "space_group": "Fdd2", "property": "point defect", "of": {"defect": "C on O's site"}, "method": {"name": "r²SCAN supercell at one k-point, searched from several starting structures in PBEsol, relaxed in VASP, given its energies by single points in our DFT code, corrected for its size, and set against HSE06's band edges", "program": "VASP 6.6.1 for the supercells' structures, with our DFT code for their energies, our DFT code for the band edges and the permittivity, and pydefect 0.10.1 for the correction", "known_error": "Twenty-four acceptors' levels were 0.26 eV from measured ones on average, and mostly too deep; formation energies were 0.5 eV off for Schottky and Frenkel pairs, nearly all in halides, and a like calculation of neutral oxygen vacancies was 0.8 eV off. All those tests but the oxygen vacancies' had VASP's energies for the supercells, and not our DFT code's. The cells weren't relaxed again in our DFT code, which would usually change the energies only slightly. A capture's relaxation and emission peak are more sensitive to that."}, "notes": ["Charges from +4 to −2 were calculated, in a supercell of 54 atoms whose images lie 10.0 Å apart. There, at one mean-value k-point, away from Γ, VASP relaxed 27 defect structures with PBEsol, and then, with r²SCAN, the best at each charge that the defect held. A relaxation stops, often at its first step in the second functional, once it is predicted to gain under 4 meV more in the first or 8 meV in the second, and that gain is counted. One that runs out of steps may have up to 50 meV left. The size correction (after Kumagai and Oba) uses a static permittivity of 5 to 28 by axis.", "No charge more positive than +4 was calculated, though it may reach one, so a level may be missing, and the formation energy too high. Only the nearest neighbours are listed, so longer bonds may be left out. HSE06 often makes so wide a gap too narrow, by a few tenths of an eV or, in the widest, by over 2 eV, so levels may lie further from one edge or both than is given, and one just inside the true gap may be missed. The edges' error also passes into the formation energies of charged states, and of those with a shallow or localised carrier.", "The remaining notes are on the crystal's structure and ground state.", "The gap in r²SCAN is typically 20 to 30% too narrow, by our tests."], "caution": "Some of these results are doubtful; see the notes after them.", "structure": {"cell": {"a": 8.207, "b": 10.389, "c": 4.496}, "sites": [["Te", "8a", 0, 0, 0], ["O", "16b", 0.1015, 0.1879, 0.9641]], "relaxed_in": "r²SCAN", "starting_structure": "a calculated one from the Alexandria database"}, "values": {"host_band_gap_eV": 4.4, "stable_charges": null, "transition_levels": [{"charges": "+4/+3", "above_valence_band_eV": 1.65, "below_conduction_band_eV": 2.75}, {"charges": "+3/+2", "above_valence_band_eV": null, "below_conduction_band_eV": null}, {"charges": "+2/0", "above_valence_band_eV": null, "below_conduction_band_eV": null}, {"charges": "0/-2", "above_valence_band_eV": 2.76, "below_conduction_band_eV": 1.64}], "formation_energy_with_fermi_level_at_valence_band_top_eV": {"+4": -3.4, "+3": -1.75, "+2": null, "+1": 2.79, "0": 4.84, "-1": 7.89, "-2": 10.36}, "formation_energy_with_fermi_level_in_mid_gap_eV": null, "growth_for_these_energies": {"favours_the_defect": "most", "chemical_potentials_from_elements_at_0_K_eV": {"C": -0.97, "O": -1.56}, "in_equilibrium_with": ["elemental Te", "solid CO₂ from the Materials Project"]}, "unpaired_electrons": {"+4": 0, "+3": 1, "+2": 0, "0": 0, "-2": 0}}, "ground_state": {"method": "r²SCAN", "program": "our DFT code", "energy_above_hull_meV_per_atom": 15, "magnetic_order": "none"}, "notes_on_the_results": {"notes": ["Aligned by the mean electrostatic potential, HSE06's valence-band top lies 0.55 eV below r²SCAN's, and its conduction-band bottom 0.31 eV above r²SCAN's, whose gap is 3.54 eV with the supercell's settings. These values leave out spin–orbit coupling, which narrows the ground state's gap by 0.04 eV. Unless it is said below, a deep level stays put while those edges move, so its depth changes by that edge's shift.", "The formation energies and levels are from single points in our DFT code with r²SCAN, at the same k-point, on the structures that VASP relaxed: the perfect cell's and the defect's at charges of +4, +3, +2, +1, 0, −1 and −2, and also as the trapped hole distorts it. The elements' energies are our DFT code's too, as the chemical potentials are. The structures, the spins, the orbitals that decide which states count and the relaxation that follows a capture are VASP's. So are r²SCAN's own gap and band edges above, and the energy by which the perfect crystal traps a carrier, which therefore compares only roughly with the energies here.", "The level (0/−2) takes more than one electron at once (negative U), and there the charge −1 lies 0.29 eV higher.", "At a charge of −2, it has 3 Te at 2.00 to 2.33 Å, where O had 2 Te at 1.89 to 2.13 Å, and lies 0.4 Å off the site. At a charge of 0, it has 1 O at 1.23 Å and 1 Te at 2.28 Å, where O had 2 Te at 1.89 to 2.13 Å (of which 1 Te is now 2.21 Å away), and one O atom has moved 2.1 Å towards the defect's site. At a charge of +3, with one unpaired electron and 59% of the atoms' spin on one Te, it has 2 O at 1.23 to 1.35 Å, where O had 2 Te at 1.89 to 2.13 Å (of which 2 Te are now 2.19 to 3.57 Å away), and lies 1.4 Å off the site, and one O atom has moved 2.5 Å towards the defect's site. At a charge of +4, it has 2 O at 1.23 to 1.35 Å, where O had 2 Te at 1.89 to 2.13 Å (of which 2 Te are now 2.21 to 3.36 Å away), and lies 1.5 Å off the site, and one O atom has moved 2.3 Å towards the defect's site.", "At a charge of +2 it or the atoms near it can rearrange, but the best such structure that was found misses being stable by 0.51 eV where it comes nearest: it has 1 O at 1.23 Å and 1 Te at 2.28 Å, where O had 2 Te at 1.89 to 2.13 Å (of which 1 Te is now 2.22 Å away), and lies 0.3 Å off the site, and one O atom has moved 1.9 Å towards the defect's site.", "At a charge of +4 at least one starting structure didn't settle, or rearranged the whole cell, and is left out.", "The closed shell at a charge of +2 came out unstable beside a stable open one, from whose structure it wasn't started. So a lower form or spin of it may have been missed, and its energy and levels aren't settled. That charge may be the lowest in mid-gap, so the energy there isn't settled.", "These numbers aren't settled, and are only for information. With the Fermi level at the valence-band top, the formation energy came out at 0.95 eV at a charge of +2. Counted from the valence-band top, the runs put the level (+3/0) at 2.20 eV.", "O₂ is taken as no richer than at 1000 K and 1 bar, and all else is at 0 K. With the Fermi level less than 0.85 eV above the valence-band top its energy is below zero, so it would form until it had pushed the Fermi level back.", "With two or more holes, this defect may have a lower structure than the search found, since the atoms around it can then bond or move in more ways than were tried. So the values that this is likeliest to change aren't given, and the others are for the structures that were found.", "The remaining notes are on the crystal's structure and ground state.", "The crystal lies 15 meV per atom above another structure of this formula, a measured one (COD 1520934) in space group P2_12_12_1.", "Another structure of this formula, a measured one (COD 1530871) in space group P4_32_12, lies 14 meV per atom below the crystal."]}, "run_times": {"this_property": ["Our DFT code, r²SCAN single point (6 atoms, 5×5×5 k-mesh): 5 s on 4 vCPUs (AMD EPYC).", "Our DFT code, HSE06 single point with band energies (6 atoms, 75 k-points, bands at 3 k-points): 23 s on 16 vCPUs (AMD EPYC).", "Our DFT code, r²SCAN single point with band energies (6 atoms, 7×7×7 k-mesh, bands at 4 k-points): 8 s on 4 vCPUs (AMD EPYC).", "Our DFT code, r²SCAN DFPT Γ-point phonons, permittivity and Born charges with their ground state (6 atoms, 5×5×5 k-mesh, further k-points of its own for the field's response): 11 s on 16 vCPUs (AMD EPYC).", "pydefect, finite-size charge corrections, 36 runs: 2 to 6 s each on 4 vCPUs (AMD EPYC), summing to 92 s.", "Our DFT code, r²SCAN single point, 9 runs (54 atoms, 1 k-point): from 22 s (charged cell) to 53 s (spin-polarised, charged cell) on 4 vCPUs (Intel Xeon), summing to 5.5 min.", "Our DFT code, r²SCAN single point with band energies (6 atoms, 7×7×7 k-mesh, bands at 19 k-points): 22 s on 4 vCPUs (Intel Xeon).", "Its runs, timed or not, include those on the perfect crystal, and any on an element, but not those behind its hull of competing phases."]}}